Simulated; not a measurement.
{"formula": "ZnGa2AlAs4", "space_group": "I-42m", "property": "plasma frequency and Fermi velocity", "method": {"name": "r²SCAN", "program": "The DFT code and BoltzTraP2 26.3.1", "known_error": "In our tests on 28 metals, its plasma frequencies missed the measured ones by 13% in the median and were mostly too high, most of all in the magnets Fe and FeSn, at 1.7 and 2.6 times the measured."}, "notes": ["BoltzTraP2 interpolated the bands from 278 irreducible k-points. The sums over the Fermi surface are at 300 K, without spin–orbit coupling. The plasma frequency is Drude's, unscreened. All electrons are taken to have one mean free path λ, which isn't calculated. Correlations that make electrons heavier are left out."], "structure": {"cell": {"a": 5.652, "c": 11.344}, "sites": [["Zn", "2a", 0, 0, 0], ["Ga", "4d", 0, 0.5, 0.25], ["Al", "2b", 0, 0, 0.5], ["As", "8i", 0.2488, 0.2488, 0.1245]], "relaxed_in": "r²SCAN", "starting_structure": "a calculated one from the Alexandria database"}, "values": {"plasma_frequency_eV": 3.58, "rms_fermi_velocity_1e5_m_per_s": 5.72, "resistivity_times_mean_free_path_1e-16_ohm_m2": 23.1}, "ground_state": {"method": "r²SCAN", "program": "dft", "energy_above_hull_meV_per_atom": 64, "magnetic_order": "none"}, "notes_on_the_results": {"notes": ["On their own k-mesh, these sums have 0.34 states per eV and atom at the Fermi level.", "The resistivity times λ is 22.8 × 10⁻¹⁶ Ω m² in the ab plane and 23.6 along c, with a harmonic mean of 23.1."]}, "run_times": {"this_property": ["r²SCAN single point with band energies, 2 runs (8 atoms, 245 k-points): 14 s (bands at 46 k-points) and 23 s (bands at 114 k-points) on 4 vCPUs (AMD EPYC).", "r²SCAN single point with band energies, 3 runs (8 atoms, 245 k-points): from 16 s (bands at 278 k-points) to 32 s (bands at 320 k-points) on 16 vCPUs (AMD EPYC), summing to 64 s.", "BoltzTraP2, band interpolation and Boltzmann transport, 3 runs (8 atoms, 3 bands): from 5 s (114 irreducible k-points) to 6 s (46 irreducible k-points) on 4 vCPUs (AMD EPYC), summing to 16 s.", "Together these used 21 vCPU-minutes."]}}